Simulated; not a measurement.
{"material": "Zn₀.₇₅Cd₀.₂₅Se₀.₄₃₇₅Te₀.₅₆₂₅/InP on InP(110)", "family": "junctions between semiconductors of different families", "design": {"substrate": "InP", "face": "110", "first": "Zn0.75Cd0.25Se0.4375Te0.5625", "second": "InP"}, "junction": "Zn₀.₇₅Cd₀.₂₅Se₀.₄₃₇₅Te₀.₅₆₂₅/InP on InP(110)", "substrate": "InP", "face": "110", "method": "VASP. Each layer is strained to the substrate's lattice and relaxed in r²SCAN+rVV10. Its band edges are HSE06's, plus the shift that spin–orbit coupling gives the valence edge in r²SCAN. A superlattice of the two, relaxed in r²SCAN, lines them up. An alloy's conduction edge is the centre of its lowest unfolded valley. Its valence edge comes from the centre of its cell's three top levels, split again by the standard three-band formula, with its parents' calculated splitting under this strain and the cell's own strength of spin–orbit coupling.", "check_against_measurements": {"summary": "Against 14 measured junctions between families, the barrier for holes missed by 0.38 eV on average and by up to 0.75. Ten have germanium or its tin alloy as one side, six of them from one laboratory, and all ten steps came out too large in size. Only two join a III–V to a II–VI, and both came out about 0.2 eV too small. The other two, with silicon and copper chloride, came out 0.6 eV too small, and silicon-rich layers were left out of these rules after that was seen. Ten were measured on (001), where the offset depends on the interface's make-up, and all were calculated on (110). Barriers for electrons missed by 0.34 on average, their changes were no better than predicting none, and the gaps weren't scored.", "properties": {"barrier for holes": {"bar": "missed, with values 0.38 eV off on average against a bar of 0.34, though its error in a change is 0.17 where predicting no change has 0.49", "least_change_taken_as_resolved": "0.65 eV"}}, "failed": {"barrier for electrons": "an error in a change of 0.34 eV, against a bar of 0.17 and 0.33 for predicting no change"}}, "limits": "The atoms are at rest and the interfaces abrupt. Each layer is taken as coherent and uniform, whether or not it could be grown so. This method's gaps are mostly too small, by up to about 0.3 eV in cubic III–V compounds, 0.5 in cubic II–VI ones and 0.9 in ZnO, so it can close a narrow gap that is really open. Real interfaces between families mix and dope each other, which is left out. Against the centre of the top levels in cells of 256 atoms, in r²SCAN without spin–orbit coupling, an alloy's valence edge was mostly within 0.04 eV, but up to 0.12 too low in alloys of very unlike anions, whose highest, partly localised level lay up to 0.18 above it. The small cell also mixes the valleys, so the conduction edge can lie 0.3 eV above the cell's lowest level, and is then uncertain by about 0.1.", "definition": "A barrier is the step in energy that a carrier meets in passing from the first layer into the second, as the mean of the superlattice's two interfaces. For electrons it is the second layer's conduction edge less the first's, and for holes the first layer's valence edge less the second's.", "barriers_eV": {"HSE06": {"electrons": -0.474, "holes": 0.053}, "HSE06 with spin–orbit coupling": {"electrons": -0.474, "holes": 0.215}}, "alignment_as_calculated": "of type II, with electrons in the second layer and holes in the first, whose edges lie 1.17 eV apart, though its smaller barrier is near enough to zero for the method's error to change the type", "first_layer": {"material": "Zn0.75Cd0.25Se0.4375Te0.5625", "cell": "one special quasirandom structure of 32 atoms", "unstrained_a_by_Vegards_law_A": 6.008, "mean_strain_in_plane_percent": -2.05, "strain_along_growth_axis_percent": 1.64, "mean_tensile_stress_in_plane_GPa": -2.1, "mean_bond_lengths_A": {"Cd–Se": 2.619, "Cd–Te": 2.762, "Zn–Se": 2.465, "Zn–Te": 2.612}, "band_gap_eV": {"HSE06": 1.832, "HSE06 with spin–orbit coupling": 1.643}, "HSE06_valleys_above_conduction_edge_eV": {"Γ": [0.0], "L": [1.11, 1.09, 0.8, 0.78], "X": [1.33, 1.34, 1.01], "Δ": [1.41, 1.41, 1.11]}, "splitting_of_top_two_valence_bands_from_its_parents_under_this_strain_eV": 0.132, "small_cells_own_highest_level_above_the_valence_edge_eV": 0.038, "structure_before_relaxing": {"cell_A": [[8.323, 0.0, 0.0], [0.0, 11.77, 0.0], [0.0, 0.0, 8.603]], "symbols": ["Zn", "Se", "Zn", "Te", "Zn", "Se", "Zn", "Te", "Zn", "Se", "Zn", "Se", "Zn", "Te", "Zn", "Te", "Zn", "Se", "Cd", "Se", "Zn", "Te", "Cd", "Te", "Cd", "Te", "Zn", "Se", "Zn", "Te", "Cd", "Te"], "positions_A": [[0.0, 0.0, 1.075], [0.0, 1.471, 3.226], [2.081, 2.942, 3.226], [2.081, 4.414, 1.075], [0.0, 0.0, 5.377], [0.0, 1.471, 7.527], [2.081, 2.942, 7.527], [2.081, 4.414, 5.377], [0.0, 5.885, 1.075], [0.0, 7.356, 3.226], [2.081, 8.828, 3.226], [2.081, 10.299, 1.075], [0.0, 5.885, 5.377], [0.0, 7.356, 7.527], [2.081, 8.828, 7.527], [2.081, 10.299, 5.377], [4.161, 0.0, 1.075], [4.161, 1.471, 3.226], [6.242, 2.942, 3.226], [6.242, 4.414, 1.075], [4.161, 0.0, 5.377], [4.161, 1.471, 7.527], [6.242, 2.942, 7.527], [6.242, 4.414, 5.377], [4.161, 5.885, 1.075], [4.161, 7.356, 3.226], [6.242, 8.828, 3.226], [6.242, 10.299, 1.075], [4.161, 5.885, 5.377], [4.161, 7.356, 7.527], [6.242, 8.828, 7.527], [6.242, 10.299, 5.377]]}, "structure_after_relaxing": {"cell_A": [[8.323, 0.0, 0.0], [0.0, 11.77, 0.0], [0.0, 0.0, 8.636]], "symbols": ["Zn", "Se", "Zn", "Te", "Zn", "Se", "Zn", "Te", "Zn", "Se", "Zn", "Se", "Zn", "Te", "Zn", "Te", "Zn", "Se", "Cd", "Se", "Zn", "Te", "Cd", "Te", "Cd", "Te", "Zn", "Se", "Zn", "Te", "Cd", "Te"], "positions_A": [[0.064, -0.004, 1.116], [0.106, 1.321, 3.216], [2.058, 2.757, 3.247], [1.955, 4.228, 1.116], [0.051, 0.16, 5.392], [0.089, 1.285, 7.598], [1.971, 2.835, 7.552], [2.03, 4.321, 5.36], [-0.02, 5.921, 1.196], [-0.0, 7.398, 3.177], [1.956, 8.875, 3.138], [2.047, 10.294, 1.12], [0.04, 6.043, 5.261], [0.071, 7.299, 7.595], [2.046, 8.97, 7.681], [2.027, 10.27, 5.381], [4.107, -0.104, 1.187], [4.046, 1.344, 3.186], [6.25, 2.792, 3.184], [6.403, 4.415, 1.133], [4.095, 0.052, 5.268], [4.1, 1.325, 7.588], [6.369, 2.936, 7.619], [6.252, 4.527, 5.352], [4.208, 5.794, 1.093], [4.168, 7.493, 3.267], [6.376, 8.907, 3.143], [6.281, 10.463, 1.238], [4.079, 5.944, 5.361], [4.09, 7.407, 7.503], [6.28, 9.071, 7.653], [6.278, 10.442, 5.254]]}}, "second_layer": {"material": "InP", "cell": "four atoms", "unstrained_a_by_Vegards_law_A": 5.885, "mean_strain_in_plane_percent": 0.0, "strain_along_growth_axis_percent": -0.0, "mean_tensile_stress_in_plane_GPa": -0.0, "mean_bond_lengths_A": {"In–P": 2.548}, "band_gap_eV": {"HSE06": 1.411, "HSE06 with spin–orbit coupling": 1.384}, "HSE06_valleys_above_conduction_edge_eV": {"Γ": [0.0], "L": [0.81, 0.81, 0.81, 0.81], "X": [0.97, 0.97, 0.97], "Δ": [1.04, 1.04, 1.04]}, "r2SCAN_splitting_of_top_two_valence_bands_eV": 0.0, "structure_before_relaxing": {"cell_A": [[4.161, 0.0, 0.0], [0.0, 5.885, 0.0], [0.0, 0.0, 4.161]], "symbols": ["In", "P", "In", "P"], "positions_A": [[0.0, 0.0, 1.04], [0.0, 1.471, 3.121], [2.081, 2.942, 3.121], [2.081, 4.414, 1.04]]}, "structure_after_relaxing": {"cell_A": [[4.161, 0.0, 0.0], [0.0, 5.885, 0.0], [0.0, 0.0, 4.161]], "symbols": ["In", "P", "In", "P"], "positions_A": [[0.0, 0.0, 1.04], [0.0, 1.471, 3.121], [2.081, 2.942, 3.121], [2.081, 4.414, 1.04]]}}, "superlattice_before_relaxing": {"cell_A": [[8.323, 0.0, 0.0], [0.0, 11.77, 0.0], [0.0, 0.0, 33.917]], "symbols": ["Zn", "Se", "Zn", "Te", "Zn", "Se", "Zn", "Te", "Zn", "Se", "Zn", "Se", "Zn", "Te", "Zn", "Te", "Zn", "Se", "Cd", "Se", "Zn", "Te", "Cd", "Te", "Cd", "Te", "Zn", "Se", "Zn", "Te", "Cd", "Te", "Zn", "Se", "Zn", "Te", "Zn", "Se", "Zn", "Te", "Zn", "Se", "Zn", "Se", "Zn", "Te", "Zn", "Te", "Zn", "Se", "Cd", "Se", "Zn", "Te", "Cd", "Te", "Cd", "Te", "Zn", "Se", "Zn", "Te", "Cd", "Te", "In", "P", "In", "P", "In", "P", "In", "P", "In", "P", "In", "P", "In", "P", "In", "P", "In", "P", "In", "P", "In", "P", "In", "P", "In", "P", "In", "P", "In", "P", "In", "P", "In", "P", "In", "P", "In", "P", "In", "P", "In", "P", "In", "P", "In", "P", "In", "P", "In", "P", "In", "P", "In", "P", "In", "P", "In", "P", "In", "P", "In", "P", "In", "P"], "positions_A": [[0.064, 11.766, 1.116], [0.106, 1.321, 3.216], [2.058, 2.757, 3.247], [1.955, 4.228, 1.116], [0.051, 0.16, 5.392], [0.089, 1.285, 7.598], [1.971, 2.835, 7.552], [2.03, 4.321, 5.36], [8.302, 5.921, 1.196], [8.322, 7.398, 3.177], [1.956, 8.875, 3.138], [2.047, 10.294, 1.12], [0.04, 6.043, 5.261], [0.071, 7.299, 7.595], [2.046, 8.97, 7.681], [2.027, 10.27, 5.381], [4.107, 11.666, 1.187], [4.046, 1.344, 3.186], [6.25, 2.792, 3.184], [6.403, 4.415, 1.133], [4.095, 0.052, 5.268], [4.1, 1.325, 7.588], [6.369, 2.936, 7.619], [6.252, 4.527, 5.352], [4.208, 5.794, 1.093], [4.168, 7.493, 3.267], [6.376, 8.907, 3.143], [6.281, 10.463, 1.238], [4.079, 5.944, 5.361], [4.09, 7.407, 7.503], [6.28, 9.071, 7.653], [6.278, 10.442, 5.254], [0.064, 11.766, 9.752], [0.106, 1.321, 11.851], [2.058, 2.757, 11.883], [1.955, 4.228, 9.751], [0.051, 0.16, 14.027], [0.089, 1.285, 16.234], [1.971, 2.835, 16.188], [2.03, 4.321, 13.996], [8.302, 5.921, 9.832], [8.322, 7.398, 11.813], [1.956, 8.875, 11.774], [2.047, 10.294, 9.755], [0.04, 6.043, 13.897], [0.071, 7.299, 16.231], [2.046, 8.97, 16.317], [2.027, 10.27, 14.017], [4.107, 11.666, 9.823], [4.046, 1.344, 11.822], [6.25, 2.792, 11.82], [6.403, 4.415, 9.769], [4.095, 0.052, 13.904], [4.1, 1.325, 16.224], [6.369, 2.936, 16.255], [6.252, 4.527, 13.988], [4.208, 5.794, 9.729], [4.168, 7.493, 11.902], [6.376, 8.907, 11.779], [6.281, 10.463, 9.874], [4.079, 5.944, 13.997], [4.09, 7.407, 16.139], [6.28, 9.071, 16.289], [6.278, 10.442, 13.89], [0.0, 0.0, 18.312], [0.0, 1.471, 20.393], [2.081, 2.942, 20.393], [2.081, 4.414, 18.312], [0.0, 0.0, 22.473], [0.0, 1.471, 24.554], [2.081, 2.942, 24.554], [2.081, 4.414, 22.473], [0.0, 0.0, 26.635], [0.0, 1.471, 28.715], [2.081, 2.942, 28.715], [2.081, 4.414, 26.635], [0.0, 0.0, 30.796], [0.0, 1.471, 32.877], [2.081, 2.942, 32.877], [2.081, 4.414, 30.796], [0.0, 5.885, 18.312], [0.0, 7.356, 20.393], [2.081, 8.828, 20.393], [2.081, 10.299, 18.312], [0.0, 5.885, 22.473], [0.0, 7.356, 24.554], [2.081, 8.828, 24.554], [2.081, 10.299, 22.473], [0.0, 5.885, 26.635], [0.0, 7.356, 28.715], [2.081, 8.828, 28.715], [2.081, 10.299, 26.635], [0.0, 5.885, 30.796], [0.0, 7.356, 32.877], [2.081, 8.828, 32.877], [2.081, 10.299, 30.796], [4.161, 0.0, 18.312], [4.161, 1.471, 20.393], [6.242, 2.942, 20.393], [6.242, 4.414, 18.312], [4.161, 0.0, 22.473], [4.161, 1.471, 24.554], [6.242, 2.942, 24.554], [6.242, 4.414, 22.473], [4.161, 0.0, 26.635], [4.161, 1.471, 28.715], [6.242, 2.942, 28.715], [6.242, 4.414, 26.635], [4.161, 0.0, 30.796], [4.161, 1.471, 32.877], [6.242, 2.942, 32.877], [6.242, 4.414, 30.796], [4.161, 5.885, 18.312], [4.161, 7.356, 20.393], [6.242, 8.828, 20.393], [6.242, 10.299, 18.312], [4.161, 5.885, 22.473], [4.161, 7.356, 24.554], [6.242, 8.828, 24.554], [6.242, 10.299, 22.473], [4.161, 5.885, 26.635], [4.161, 7.356, 28.715], [6.242, 8.828, 28.715], [6.242, 10.299, 26.635], [4.161, 5.885, 30.796], [4.161, 7.356, 32.877], [6.242, 8.828, 32.877], [6.242, 10.299, 30.796]]}, "superlattice_after_relaxing": {"cell_A": [[8.323, 0.0, 0.0], [0.0, 11.77, 0.0], [0.0, 0.0, 33.917]], "symbols": ["Zn", "Se", "Zn", "Te", "Zn", "Se", "Zn", "Te", "Zn", "Se", "Zn", "Se", "Zn", "Te", "Zn", "Te", "Zn", "Se", "Cd", "Se", "Zn", "Te", "Cd", "Te", "Cd", "Te", "Zn", "Se", "Zn", "Te", "Cd", "Te", "Zn", "Se", "Zn", "Te", "Zn", "Se", "Zn", "Te", "Zn", "Se", "Zn", "Se", "Zn", "Te", "Zn", "Te", "Zn", "Se", "Cd", "Se", "Zn", "Te", "Cd", "Te", "Cd", "Te", "Zn", "Se", "Zn", "Te", "Cd", "Te", "In", "P", "In", "P", "In", "P", "In", "P", "In", "P", "In", "P", "In", "P", "In", "P", "In", "P", "In", "P", "In", "P", "In", "P", "In", "P", "In", "P", "In", "P", "In", "P", "In", "P", "In", "P", "In", "P", "In", "P", "In", "P", "In", "P", "In", "P", "In", "P", "In", "P", "In", "P", "In", "P", "In", "P", "In", "P", "In", "P", "In", "P", "In", "P"], "positions_A": [[0.021, 11.785, 1.026], [0.091, 1.319, 3.165], [2.053, 2.752, 3.223], [1.969, 4.377, 1.186], [0.038, 0.175, 5.351], [0.074, 1.299, 7.558], [1.959, 2.844, 7.529], [2.02, 4.319, 5.334], [8.255, 6.043, 1.032], [8.303, 7.413, 3.118], [1.954, 8.885, 3.115], [2.063, 10.344, 1.12], [0.037, 6.048, 5.187], [0.065, 7.303, 7.526], [2.043, 8.968, 7.628], [2.017, 10.288, 5.343], [4.135, 11.775, 1.033], [4.051, 1.351, 3.121], [6.247, 2.818, 3.112], [6.38, 4.424, 1.016], [4.083, 0.069, 5.211], [4.089, 1.338, 7.533], [6.354, 2.953, 7.566], [6.251, 4.534, 5.288], [4.241, 5.945, 0.933], [4.154, 7.487, 3.234], [6.346, 8.908, 3.105], [6.253, 10.379, 1.116], [4.072, 5.935, 5.321], [4.084, 7.402, 7.464], [6.272, 9.074, 7.59], [6.265, 10.463, 5.196], [0.053, 11.761, 9.696], [0.108, 1.305, 11.804], [2.054, 2.75, 11.848], [1.953, 4.242, 9.726], [0.067, 0.169, 13.995], [0.108, 1.444, 16.133], [1.994, 3.038, 16.317], [2.024, 4.319, 13.959], [8.296, 5.93, 9.763], [8.322, 7.426, 11.73], [1.962, 8.9, 11.729], [2.044, 10.3, 9.699], [0.044, 6.025, 13.759], [0.081, 7.314, 16.074], [2.063, 8.994, 16.328], [2.035, 10.263, 13.991], [4.107, 11.668, 9.757], [4.048, 1.347, 11.75], [6.258, 2.786, 11.775], [6.397, 4.423, 9.726], [4.091, 0.049, 13.816], [4.079, 1.455, 16.059], [6.346, 3.066, 16.324], [6.263, 4.519, 13.941], [4.207, 5.813, 9.711], [4.167, 7.51, 11.894], [6.372, 8.928, 11.755], [6.272, 10.456, 9.824], [4.081, 5.907, 13.947], [4.068, 7.327, 16.144], [6.244, 9.042, 16.284], [6.281, 10.446, 13.885], [0.036, -0.024, 18.392], [0.011, 1.472, 20.444], [2.081, 2.939, 20.431], [2.063, 4.299, 18.287], [0.003, -0.021, 22.515], [0.006, 1.456, 24.595], [2.086, 2.929, 24.583], [2.088, 4.416, 22.51], [0.009, -0.004, 26.689], [0.009, 1.478, 28.764], [2.088, 2.949, 28.748], [2.087, 4.404, 26.662], [0.004, -0.003, 30.84], [-0.002, 1.335, 32.997], [2.074, 2.769, 32.813], [2.087, 4.393, 30.851], [0.029, 5.79, 18.465], [0.013, 7.36, 20.455], [2.082, 8.835, 20.403], [2.073, 10.251, 18.284], [0.003, 5.882, 22.54], [0.006, 7.352, 24.621], [2.085, 8.825, 24.593], [2.087, 10.287, 22.505], [0.009, 5.878, 26.703], [0.01, 7.326, 28.803], [2.087, 8.808, 28.758], [2.085, 10.289, 26.683], [0.003, 5.873, 30.916], [-0.012, 7.34, 33.013], [2.059, 8.791, 32.856], [2.081, 10.307, 30.823], [4.135, -0.064, 18.446], [4.155, 1.472, 20.466], [6.247, 2.925, 20.468], [6.253, 4.405, 18.426], [4.168, -0.014, 22.537], [4.168, 1.458, 24.618], [6.25, 2.93, 24.609], [6.246, 4.409, 22.54], [4.166, -0.008, 26.708], [4.164, 1.468, 28.789], [6.246, 2.94, 28.756], [6.25, 4.409, 26.681], [4.171, -0.005, 30.88], [4.178, 1.365, 33.03], [6.267, 2.81, 32.836], [6.244, 4.395, 30.85], [4.128, 5.757, 18.468], [4.157, 7.357, 20.439], [6.25, 8.823, 20.419], [6.257, 10.355, 18.397], [4.169, 5.889, 22.525], [4.168, 7.359, 24.599], [6.25, 8.826, 24.605], [6.245, 10.279, 22.519], [4.166, 5.873, 26.662], [4.165, 7.332, 28.74], [6.25, 8.796, 28.75], [6.251, 10.293, 26.688], [4.166, 5.881, 30.836], [4.174, 7.422, 32.846], [6.266, 8.827, 32.843], [6.254, 10.31, 30.798]]}, "run_times": ["r²SCAN+rVV10 relaxation of a strained layer in VASP, 2 runs (4 to 32 atoms): 53 to 2,237 s each on 16 vCPUs (AMD EPYC, Intel Xeon).", "r²SCAN and HSE06 levels of a strained layer in VASP, 2 runs (4 to 32 atoms): 90 to 2,358 s each on 16 vCPUs (Intel Xeon).", "r²SCAN levels of a strained layer, without and with spin–orbit coupling, in VASP, 2 runs (4 to 32 atoms): 52 to 896 s each on 16 vCPUs (Intel Xeon).", "r²SCAN relaxation of the superlattice in VASP (128 atoms): 2,963 s on 60 vCPUs (Intel Xeon)."]}